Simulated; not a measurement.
{"material": "amorphous Zr₀.₆Hf₀.₄O₂ on GaP", "family": "amorphous insulators on silicon, germanium and other cubic channels", "design": {"channel": "GaP", "host": "Zr", "guest": "Hf", "share": 0.4, "nitrogen": 0}, "what": "band alignment of amorphous Zr₀.₆Hf₀.₄O₂ and GaP(001), as the mean of 10 stacks", "method": "A stack is periodic, with two abrupt interfaces on GaP(001), and has no native oxide, interlayer, hydrogen or fixed charge. Both of the channel's faces end in Ga. The insulator has just enough extra anions to take the electrons of the faces' cut bonds. The insulator was melted and quenched between the faces by the learned potential PET-MAD, with every mass set to 25 u, under restraints that keep the channel whole, its back bonds free of anions, the anions apart and the film unpolarised. Then r²SCAN relaxed it for up to about eight steps at one k-point, with the channel's inner planes held, and lined up the two sides by the potentials at their atoms. The insulator's edges are medians over 6 cells of the glass alone, which PET-MAD quenched and r²SCAN relaxed. They are from PBE0 with 1/ε∞ of exact exchange, in one snapshot of PET-MAD's zero-point and 300 K vibrations. The channel's edges are HSE06's at r²SCAN's lattice, with the valence edge raised as spin–orbit coupling raises r²SCAN's. The code is our DFT code, but for the channel's lattice and spin–orbit shift and the glass's ε∞, which are VASP's. The optical permittivity is from r²SCAN in VASP.", "check_against_measurements": {"summary": "This method failed its check, against internal photoemission from one group on 12 channels and photoemission from seven groups on silicon. Between channels, a change in the insulator's conduction edge over the channel's valence edge was 0.68 eV off (root mean square), where 0.5 was allowed and predicting no change gives 0.70. A change of insulator was 0.69 eV off for electrons, against 0.64, and 0.87 for holes, against 0.92. Without silica, both were about twice as far off as predicting no change. Against internal photoemission, the conduction edges of insulators other than silica lay 0.5 eV too low on silicon, on average, and 0.5 eV too high on germanium. Barriers for holes were 0.7 eV too high on average, and Al₂O₃'s and HfO₂'s on silicon 0.9 to 2.3 eV too high. Nine of the alloy channels weren't compared, SiGe among them. The channel's gap, which the barrier for electrons subtracts, is unchecked, as are the density, the permittivity and the bonds.", "properties": {}}, "caveats": ["The potential feels no long-range field, and it sets where the ions near the interface end up, and so the interface's dipole. Melting eight pairs again in r²SCAN moved their mean barriers by up to 0.7 eV, and the standard errors leave that out.", "A stack has a gap if r²SCAN gives it over 0.3 eV at its one k-point. The others are averaged in, and the mean is unsound if they are the majority.", "By our own rule, a cell is partly crystallised if its cations' strongest Bragg peak is over half a perfect crystal's. Glassy ones have 0.15 to 0.4 of it, and some lie between.", "The hybrid's gaps of these glasses can miss those of real films by about 2 eV either way. Silica's is 9.9 eV against a measured 8.9 (Afanas'ev and Stesmans, 2000)."], "percent_of_stacks_with_a_gap": 100.0, "channel_gap_ev": 2.237, "values": {"electron_barrier_ev": 1.153, "hole_barrier_ev": 2.243, "insulator_gap_ev": 5.634, "density_g_cm3": 6.857, "optical_permittivity": 4.459}, "standard_errors_of_sampling": {"electron_barrier_ev": 0.074, "hole_barrier_ev": 0.072, "insulator_gap_ev": 0.063, "density_g_cm3": 0.102, "optical_permittivity": 0.059}, "standard_deviation_between_stacks_ev": 0.169, "with_the_glass_edges_from": {"r2scan": {"electron_barrier_ev": 0.635, "hole_barrier_ev": 1.38}, "hse06": {"electron_barrier_ev": 1.013, "hole_barrier_ev": 2.089}, "dielectric_dependent_pbe0_at_rest": {"electron_barrier_ev": 1.291, "hole_barrier_ev": 2.309}}, "partly_crystallised_but_counted_with_the_rest": {"stacks": "0 of 10", "cells_of_the_glass": "0 of 6"}, "definitions": "The barrier for holes is the channel's valence edge less the insulator's, and that for electrons is the insulator's conduction edge less the channel's. By our own rule, the glass's valence edge passes over one filled level for every 20 anions, which in oxides usually puts it 0.2 to 0.7 eV under the highest, and with nitrogen can put it further. Its conduction edge passes over up to as many empty levels that are spread over fewer than ten atoms.", "run_times": ["r²SCAN and HSE06 on the channel's crystal in our DFT code (8 atoms): 15 s on 16 vCPUs (AMD EPYC).", "melt, quench and vibrations of the glass with PET-MAD, 6 runs (99 atoms): 1,718 to 1,877 s each on 4 vCPUs (AMD EPYC).", "r²SCAN relaxation of the glass in our DFT code, 6 runs (99 atoms): 141 to 843 s each on 16 vCPUs (AMD EPYC, Intel Xeon).", "levels of the glass in our DFT code, once with HSE06 and twice with dielectric-dependent PBE0, 6 runs (99 atoms): 269 to 452 s each on 16 vCPUs (AMD EPYC).", "melt and quench of the insulator on the channel with PET-MAD, 10 runs (220 atoms): 642 to 1,605 s each on 16 vCPUs (AMD EPYC, Intel Xeon).", "r²SCAN relaxation of the stack in our DFT code, 10 runs (220 atoms): 181 to 743 s each on 16 vCPUs (AMD EPYC, Intel Xeon)."]}